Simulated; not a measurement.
{"formula": "Sr2IrInN", "space_group": "P4/mmm", "property": "Mössbauer parameters", "of": {"nucleus": "193Ir"}, "method": {"name": "r²SCAN", "program": "dft", "known_error": "These runs use's own PAW data, which differ from the ground state's."}, "notes": ["Spin–orbit coupling is left out, which can move the gradients at and beside Ir and In. In our tests it moved some heavy elements' by next to nothing, and Bi's in Bi₂Se₃ by over half."], "values": {"sites": {"Ir": {"isomer_shift_mm_per_s": 1.32, "quadrupole_splitting_mm_per_s": -7.46, "Vzz_1e21_V_per_m2": -48.4, "asymmetry": 0, "Vzz_axis": "along c (towards a neighbouring N)"}}}, "structure": {"cell": {"a": 5.58, "c": 3.771}, "sites": [["Sr", "2e", 0, 0.5, 0.5], ["Ir", "1a", 0, 0, 0], ["In", "1c", 0.5, 0.5, 0], ["N", "1b", 0, 0, 0.5]], "relaxed_in": "r²SCAN", "starting_structure": "a calculated one from the Alexandria database"}, "ground_state": {"method": "r²SCAN", "program": "dft", "energy_above_hull_meV_per_atom": 84, "magnetic_order": "none"}, "notes_on_the_results": {"notes": ["The parameters are for atoms at rest. Velocities are for the γ ray of 73 keV. The splitting has the sign of eQVzz, for the ground level's tabulated quadrupole moment Q of +751 mb (Stone, IAEA, INDC(NDS)-0833, 2021).", "By Löwdin's projections in the DFT code, Ir's d orbitals hold 7.69 electrons, and dxy + dx²−y² − (dxz + dyz)/2 − dz² is +0.92, with z along the axis of Vzz. These counts move charge from anions to cations, so they compare only between sites with like neighbours, and to about 0.03 electron. A positive imbalance makes Vzz more positive, but uneven p orbitals, which aren't counted, often outweigh it.", "The isomer shift is against Ir metal, from the density at the nucleus by a straight line that is fitted to the measured shifts of 7 sites. So few sites make the known error itself unsure, and five of them are complex ions, which we calculated in salts of our own choice."]}, "run_times": {"this_property": ["r²SCAN single point with electric field gradients (5 atoms, 3,388 k-points): 46 s on 4 vCPUs (Intel Xeon).", "r²SCAN single point with electric field gradients on a coarser k-mesh as a check (5 atoms, 1,536 k-points): 23 s on 4 vCPUs (Intel Xeon).", "r²SCAN single point (5 atoms, 784 k-points): 15 s on 4 vCPUs (AMD EPYC).", "Together these used 5.6 vCPU-minutes."]}}